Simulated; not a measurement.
{"formula": "AuSeO3", "space_group": "P-1", "property": "surface energy and band edges", "of": {"face": "(1 0 0)", "termination": "O, with Se at 0.68 Å and O at 1.53 Å beneath it as cut"}, "method": {"name": "r²SCAN+rVV10 on a slab, with HSE06 for the band edges that are marked so", "program": "dft", "known_error": "In our tests on ten faces, ionisation energies were on average 0.4 eV off in HSE06 and 0.8 in r²SCAN, and up to 1.1 and 1.7 too low (MgO), and seven faces' affinities 0.3 and 0.4 eV off on average, and up to 0.9 and 1.2; the surface energy is untested."}, "notes": ["The band edges are the crystal's own, and leave out the face's states in the gap.", "Layers, chains or molecules can stay where the learned potential left them, with forces under the limit, so the outer atoms' moves are unsure.", "The cut isn't flat, but goes round some atoms.", "The cut breaks 5.8 Au–O (1.99 Å) bonds per nm², for the two new faces together.", "The slab is bare and stoichiometric. A learned potential (PET-OMat) chose its cut and starting positions, from which r²SCAN+rVV10 relaxed it, with its middle held. A reconstruction may have been missed.", "The remaining notes are on the crystal's structure and ground state.", "In our tests on compounds of Rh, Ir, Pd, Pt or Au with oxygen or a halogen, the gap in r²SCAN+rVV10 was typically 30 to 50% narrower than HSE06's, which may itself be too wide.", "With spin–orbit coupling a gap in r²SCAN+rVV10 is usually too narrow, so it needn't be nearer the real one than the gap without."], "caution": "Some of these results are doubtful; see the notes after them.", "values": {"surface_energy_J_per_m2": 0.58, "ionisation_energy_eV": 5.83, "electron_affinity_eV": 4.44, "ionisation_energy_hse06_eV": 6.29, "electron_affinity_hse06_eV": 4.01, "gap_at_face_eV": 1.26, "empty_surface_states_below_conduction_bottom_eV": 0.13, "tensile_surface_stress_averaged_over_directions_N_per_m": 0.8, "outer_atoms_move_out_from_slab_middle_A": {"O": -0.83}}, "structure": {"cell": {"a": 4.481, "b": 4.754, "c": 7.35, "alpha": 80.81, "beta": 79.92, "gamma": 87.64}, "sites": [["Au", "1a", 0, 0, 0], ["Au", "1b", 0, 0, 0.5], ["Se", "2i", 0.4573, 0.6063, 0.2477], ["O", "2i", 0.1781, 0.6284, 0.1081], ["O", "2i", 0.265, 0.663, 0.4571], ["O", "2i", 0.3893, 0.0554, 0.8208]], "relaxed_in": "r²SCAN+rVV10", "starting_structure": "a calculated one from the Alexandria database", "slab": {"atoms": 60, "thickness_A": 26.5, "surface_cell": {"a": 4.75, "b": 7.35, "gamma": 80.8}}}, "ground_state": {"method": "r²SCAN+rVV10", "program": "dft", "energy_above_hull_meV_per_atom": 33, "magnetic_order": "none"}, "notes_on_the_results": {"notes": ["Relaxing moves O atoms by up to 1.8 Å, so the values are of a face that has rearranged, and may no longer end as it was cut.", "The values leave out spin–orbit coupling, which takes the crystal's gap from 1.39 to 1.25 eV, and can move both band edges.", "The remaining notes are on the crystal's structure and ground state.", "The crystal's relaxation moved far from the starting structure.", "Learned potentials relaxed some other structures of this formula and put them higher, and DFT didn't calculate them, so one may still be lower."]}, "run_times": {"this_property": ["The learned potential PET-OMat, first guess at the structure, which DFT may not use (10 atoms): 13 s on 4 vCPUs (AMD EPYC).", "The learned potential PET-OMat, screening and relaxations of candidate slabs, 3 runs (at most 128 atoms): from 90 s (1 face) to 7.4 min (14 faces) on 16 vCPUs, summing to 11 min.", "r²SCAN+rVV10 relaxation in a fixed cell, 6 runs (cell with vacuum): from 25 s (50 atoms, 12 k-points, 3 steps) to 64 s (60 atoms, 8 k-points, 10 steps) on 16 vCPUs (AMD EPYC), summing to 4.6 min.", "r²SCAN+rVV10 single point, 9 runs: from 9 s (20 atoms, 60 k-points) to 50 s (80 atoms, 15 k-points, cell with vacuum) on 16 vCPUs (AMD EPYC), summing to 3.4 min.", "r²SCAN+rVV10 single point, 2 runs: 11 s (10 atoms, 90 k-points) and 15 s (30 atoms, 6 k-points, cell with vacuum) on 4 vCPUs (AMD EPYC).", "r²SCAN+rVV10 single point (10 atoms, 90 k-points): 12 s on 4 vCPUs (AMD EPYC).", "r²SCAN+rVV10 single point with band energies, 3 runs (15 k-points, cell with vacuum): from 53 s (50 atoms, bands at 35 k-points) to 1.9 min (80 atoms, bands at 26 k-points) on 16 vCPUs (AMD EPYC), summing to 3.8 min.", "r²SCAN+rVV10 single point with band energies, 2 runs (10 atoms, bands at 1 k-point): 9 s (60 k-points) and 13 s (108 k-points) on 4 vCPUs (AMD EPYC).", "HSE06 single point with band energies (10 atoms, 108 k-points, bands at 5 k-points): 33 s on 16 vCPUs (AMD EPYC).", "HSE06 single point, 3 runs (6 k-points, cell with vacuum): from 35 s (30 atoms) to 2.1 min (60 atoms) on 16 vCPUs (AMD EPYC), summing to 3.7 min.", "Together these used 7.4 vCPU-hours.", "These runs were for 3 cuts of its faces together."]}}